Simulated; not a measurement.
{"formula": "C12H12N4NiO4", "space_group": "Fddd", "property": "band gap and magnetic moments under pressure", "method": {"name": "r²SCAN+rVV10, from cells of slightly less and more volume with the shape and atoms relaxed, at 0 K", "program": "dft", "known_error": "In our tests of r²SCAN on nine mostly stiff crystals without moments, the gap's dE/d ln V was on average 1.0 eV from the measured one and its dE/dP 7 meV per GPa, though a soft crystal's error per GPa can be many times that, and those tests say nothing of a magnet's slopes."}, "notes": ["Its molecules, chains or layers are only weakly bound to one another, so the modulus, and any slope per GPa, is rough.", "The remaining notes are on the crystal's structure and ground state.", "Without a U, the gap in r²SCAN+rVV10 of a compound with moments on an open d shell can be several times too narrow.", "r²SCAN+rVV10 can choose the wrong magnetic order, or give one to a crystal that really has none."], "values": {"gap_slope_with_pressure_meV_per_GPa": -172, "gap_slope_with_log_volume_eV": 4.04, "least_direct_gap_slope_with_log_volume_eV": 3.92, "log_moment_slope_with_log_volume": -0.03, "hydrostatic_bulk_modulus_GPa": 23.4}, "structure": {"origin_choice": 2, "cell": {"a": 5.409, "b": 16.546, "c": 29.26}, "sites": [["Ni", "8a", 0.125, 0.125, 0.125], ["C", "16f", 0.125, 0.5782, 0.125], ["C", "16g", 0.125, 0.125, 0.2918], ["C", "32h", 0.0279, 0.0601, 0.2663], ["C", "32h", 0.034, 0.0626, 0.2194], ["O", "32h", 0.0814, 0.2935, 0.8754], ["N", "16g", 0.125, 0.125, 0.0549], ["N", "16g", 0.125, 0.125, 0.3377], ["H", "32h", 0.0339, 0.262, 0.4495], ["H", "32h", 0.0825, 0.0739, 0.3551], ["H", "32h", 0.045, 0.2573, 0.5335]], "relaxed_in": "r²SCAN+rVV10", "starting_structure": "a measured one from the Crystallography Open Database"}, "ground_state": {"method": "r²SCAN+rVV10", "program": "dft", "energy_above_hull_meV_per_atom": 154, "band_gap_eV": 2.46, "magnetic_order": "antiferromagnetic"}, "notes_on_the_results": {"notes": ["With 2% less and more volume (steps of 0.02 in ln V), and the shape and atoms relaxed, in the same magnetic order, the pressure changes by +0.51 and −0.42 GPa, which is a bulk modulus of 23.4 GPa. Each 1% of volume changes a by 0.20%, b by 0.45% and c by 0.35%.", "The r²SCAN+rVV10 gap changes by −83 meV when squeezed and by +78 meV when stretched, so dE/d ln V is 4.04 eV and dE/dP is −172.3 meV per GPa.", "The least direct gap changes by −81 meV when squeezed and by +76 meV when stretched, so its dE/d ln V is 3.92 eV and its dE/dP is −167.4 meV per GPa.", "The integral of the spin density's size, which is 0.06 μB per atom, changes by +0.07% when squeezed and by −0.07% when stretched, so d ln m/d ln V is −0.03."]}, "run_times": {"this_property": ["r²SCAN+rVV10 relaxation in a fixed cell, 11 runs (132 atoms, 40 k-points, spin-polarised): from 2.5 min (3 steps) to 7.6 min (9 steps) on 16 vCPUs (AMD EPYC), summing to 46 min.", "r²SCAN+rVV10 single point with band energies, 3 runs (132 atoms, 40 k-points, bands at 41 k-points, spin-polarised): 2.2 to 3.4 min each on 16 vCPUs (AMD EPYC), summing to 7.8 min.", "Together these used 14 vCPU-hours."]}}